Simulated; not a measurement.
{"formula": "TlSb(AsO4)2", "space_group": "P-3", "property": "refractive index and optical absorption", "method": {"name": "r²SCAN by independent particles, moved to HSE06's gap, without excitons, local fields, phonons or spin–orbit coupling", "program": "dft", "known_error": "In our tests on 54 crystals with direct gaps over 1.2 eV, it missed the refractive index measured below the gap by 3% on average, while Abbe numbers were about a quarter too high, and absorption near the edge was often only half the measured."}, "notes": ["If p, d or f levels of Tl and Sb form a band edge, spin–orbit coupling mixes them, which can brighten a weak or forbidden transition, though not one that parity forbids, and can shrink the spread between polarisations.", "The onsets share the error of HSE06's gap. In our tests on 31 oxides and halides of Zn, Cd, Ga, In, Ge, Sn or Sb, HSE06's gap was nearly always narrower than the measured one, by 0.55 eV on average.", "Coordinates of k are in the reciprocal axes of the conventional cell.", "The remaining notes are on the crystal's structure and ground state.", "The gap in r²SCAN is typically 20 to 30% too narrow, by our tests."], "structure": {"cell": {"a": 4.949, "c": 8.896}, "sites": [["Tl", "1a", 0, 0, 0], ["Sb", "1b", 0, 0, 0.5], ["As", "2d", "1/3", "2/3", 0.297], ["O", "2d", "1/3", "2/3", 0.1137], ["O", "6g", 0.0261, 0.3319, 0.3679]], "relaxed_in": "r²SCAN", "starting_structure": "a calculated one, made by putting other elements into a structure from the Materials Project or the Crystallography Open Database and relaxing it with the learned potential PET-OMat"}, "values": {"refractive_index_at_long_wavelengths": 1.81, "electronic_permittivity": 3.29, "refractive_index_at_589_nm": 1.85, "refractive_index_at_589_nm_by_polarisation": {"across c": 1.83, "along c": 1.89}, "birefringence_at_long_wavelengths": 0.05, "birefringence_at_589_nm": 0.056, "abbe_number": 32, "onset_of_direct_absorption_at_1_per_μm_eV": 4.55, "onset_above_band_gap_eV": 0.98, "onset_of_direct_absorption_at_10_per_μm_eV": 4.74, "direct_absorption_at_589_nm_per_μm": 0, "efficiency_of_an_ideal_solar_cell_0.5_μm_thick_by_direct_absorption_percent": 0.0}, "ground_state": {"method": "r²SCAN", "program": "dft", "energy_above_hull_meV_per_atom": 0, "magnetic_order": "none"}, "notes_on_the_results": {"notes": ["Every transition is moved up by 0.96 eV, which makes the least direct gap 4.55 eV, as in HSE06. The band gap in HSE06 is 3.56 eV, and without phonons nothing is absorbed between the two.", "The transition across r²SCAN's least direct gap, at a point near k = (0.1, −0.05, 0.49), is weak: its Kane energy 2|p|²/m is 0.29 eV, as a mean over polarisations (0.01 across c and 0.85 along c). The first transition at that point whose mean Kane energy is 1 eV or more lies 0.51 eV higher.", "Some polarisation reaches 1 per μm at 4.55 eV, and at 4.64 eV all of them do, a spread of 0.09 eV. By axis, it is first reached at 4.64 eV across c and 4.55 eV along c.", "Up to 12 eV, the mean ε₂, smoothed by 0.1 eV, has 5 peaks, of which the lowest in energy and the most prominent are 0.90 at 4.9 eV, 3.0 at 7.0 eV, 3.4 at 8.5 eV and 3.5 at 11.5 eV."]}, "run_times": {"this_property": ["HSE06 single point with band energies (12 atoms, 75 k-points, bands at 5 k-points): 55 s on 16 vCPUs (Intel Xeon).", "r²SCAN single point with independent-particle optics (12 atoms, 150 k-points, 75-point k-mesh for the optics, 93 bands, k·p interpolation between the k-points): 26 s on 4 vCPUs (AMD EPYC).", "r²SCAN single point with independent-particle optics (12 atoms, 150 k-points, 1 k-point for the optics, 23 empty bands): 17 s on 4 vCPUs (Intel Xeon).", "Together these used 18 vCPU-minutes."]}}